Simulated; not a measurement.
{"step": "SiH3SiH2* → SiH3* + SiH2*", "face": "C49-TiSi₂(021)", "about": "Part of a network of reactions for the thermal atomic layer deposition of TiSi2 on itself. The slab was cut from the crystal at rev-vdW-DF2's lattice (a = 3.537, b = 13.585, c = 3.572 Å), and is 8.6 Å thick, with its lowest 56% of atoms held and Si outermost. In rev-vdW-DF2 it had the lowest surface energy, by only 0.1%, of 34 endings of 9 low-index faces that aren't polar, each in its smallest cell, at chemical potentials midway between those of the film's equilibria with its two neighbouring solids. In rev-vdW-DF2's tests of this slab with Cl, CO and an adatom, a finer k-mesh than the energies' moved an energy of adsorption by up to 0.010 eV (0.7%), a wider cell (where the site was the same) by 0.01 eV (0.8%), and more held layers by 0.04 eV (3.3%), where the percentages are of those energies' mean size. By rev-vdW-DF2's static energies this ending would take up more Si even at the film's Si-poor limit, so a lone fragment here binds to a face that would probably be partly covered. The solid TiSi2 of a cycle's reactions is the usual form, against which this one's static energy is -0.015 eV an atom in rev-vdW-DF2. The film is taken to be this form of the crystal, though it may grow in another, or be amorphous.", "method": "Plane-wave PAW DFT in our DFT code. rev-vdW-DF2 made the structures and vibrations, from starts that learned potentials proposed, and r²SCAN+rVV10, optB88-vdW and RPBE are single points on those structures. optB88-vdW is close kin to rev-vdW-DF2, so their agreement shows little, and RPBE has no dispersion, so it binds large fragments too weakly. A star marks what is adsorbed. Each fragment is alone in its cell on a clean face, where a film that grows is crowded and rough. Energies are electronic, with no zero-point energy unless they say so. The slab is Ti30Si60, with its lowest 50 atoms held, in a cell of 1.36 nm² by 25 Å, with a dipole correction. Its k-mesh is 2×2 shifted for structures and 3×3 for energies, which are extrapolated from a Gaussian smearing of 0.2 eV. Each energy had a search for lower electronic states. rev-vdW-DF2's also tested for a magnet, and the other methods have spin only where it found one. Wavenumbers are with the slab held still, so by the reduced mass the stretch of a bond to one of its atoms is too low, by up to about half where that atom is much the lighter. Reactants and products are each at their lowest found, and apart, from runs that aren't among those timed here. Atoms count as bonded within 1.22 times the sum of their covalent radii plus 0.1 Å, and hollows of different stacking aren't told apart.", "search": "The learned potential PET-MAD began 18 scans and 40 guesses with the bonds half made, and refined the lowest, which it also tried at 24 other places. Another learned potential climbed from 32 copies of the lowest tops. DFT tried 2 of the lowest paths, and a lower one may exist. Moves between sites and conformers are taken to be faster than the step. One calculator jumped between all these structures, which is the likely cause of any warning on its trajectory's energy.", "known_errors": ["Against 15 barriers of small molecules on Ru, Rh, Ir and NiAl, derived from measurements (three are those of functionals that match molecular beams, one of them RPBE), the mean absolute error was 0.41 eV (46% of the mean size) in rev-vdW-DF2, 0.50 (55%) in r²SCAN+rVV10, 0.35 (39%) in optB88-vdW and 0.16 (18%) in RPBE. On average rev-vdW-DF2 put the 7 from the gas 0.56 eV (77%) too low, the 5 splittings on the surface 0.29 eV (31%) too low and the 3 recombinations 0.28 eV (22%) too high. In rev-vdW-DF2, 29 differences between them of over 0.2 eV (0.87 on average) were 58% off, and 86% had the right sign. So rev-vdW-DF2 missed our pass mark (0.2 eV and 25%, with differences under 50% off and 85% right in sign). RPBE met it. Trends between faces are barely tested. No measured case had a halogen, a precursor or a large ligand, or was on Mo or a silicide.", "A random 162 steps were searched again on PET-MAD alone, about three times as hard and from another seed. In rev-vdW-DF2 its top was over 0.1 eV lower (about 14% of a typical barrier) in 24, and that much higher in 11. Only 10 of the lower ones were converged saddles that lead to the products, and those were at most 0.5 eV lower.", "As a test of the program alone, VASP made r²SCAN+rVV10 single points on the same structures for 1099 steps of smaller fragments without spin. Its barriers differed from our DFT code's by a mean 0.004 eV (0.6% of their mean size), and by at most 0.03."], "outcome": "The top is a saddle that was converged on DFT's forces, with a negative curvature along its mode. DFT relaxations from its two sides gave the structures before and after it. Those could stop at 0.05 eV/Å, so either may be a shelf and no true minimum.", "top_above_the_reactants_eV": {"rev-vdW-DF2": 0.45, "r²SCAN+rVV10": 0.5, "optB88-vdW": 0.59, "RPBE": 0.47, "range": "0.14 eV, 28% of their mean size (0.14 eV without RPBE)"}, "reaction_energy_eV": {"rev-vdW-DF2": -0.47, "r²SCAN+rVV10": -0.65, "optB88-vdW": -0.47, "RPBE": -0.43, "range": "0.22 eV, 44% of their mean size (0.18 eV without RPBE)", "signs": "agree"}, "rates": {"about": "By transition-state theory, at kT/h over the highest in free energy of the top and the two sides, with no tunnelling, diffusion or count of equivalent paths. Where two fragments meet, a constant is per site, and is to be multiplied by both coverages. The adsorbate's atoms vibrate harmonically on a rigid slab, with imaginary modes and those under 50 cm⁻¹ raised to that, which understates the entropy of what is loosely bound.", "°C": [200, 300, 400], "forward": {"rev-vdW-DF2_zero_point_change_to_the_top_eV": -0.05, "rev-vdW-DF2_prefactor_over_the_top_at_300_°C_per_s": "5.6e+12", "log10_rate_constant_per_s": {"rev-vdW-DF2": [8.5, 9.3, 9.8], "r²SCAN+rVV10": [7.9, 8.8, 9.4], "optB88-vdW": [7.0, 8.1, 8.8], "RPBE": [8.3, 9.1, 9.7], "range": [1.5, 1.2, 1.0], "range_without_RPBE": [1.5, 1.2, 1.0]}}, "backward": {"rev-vdW-DF2_zero_point_change_to_the_top_eV": -0.05, "rev-vdW-DF2_prefactor_over_the_top_at_300_°C_per_s": "6.2e+12", "log10_rate_constant_per_s": {"rev-vdW-DF2": [3.5, 5.1, 6.3], "r²SCAN+rVV10": [1.0, 3.1, 4.5], "optB88-vdW": [2.1, 4.0, 5.3], "RPBE": [3.7, 5.3, 6.4], "range": [2.7, 2.2, 1.9], "range_without_RPBE": [2.5, 2.0, 1.8]}}}, "in_rev-vdW-DF2": {"apart": {"SiH3SiH2*": "Si to 1 Si and 1 Ti; H to 1 Ti (×2); Si to 1 Ti", "SiH2*": "Si to 2 Si and 2 Ti; H to 1 Ti", "SiH3*": "Si to 1 Si and 1 Ti; H to 1 Ti"}, "along_the_path": {"before": {"eV_against_the_top_on_the_structures_mesh": -0.01, "parting_Si1–Si4_Å": 2.52, "bonded": "Si to 2 Si and 2 Ti; H to 1 Ti (×2); Si to 2 Si and 1 Ti"}, "top": {"eV_against_the_top_on_the_structures_mesh": 0.0, "parting_Si1–Si4_Å": 2.65, "bonded": "Si to 1 Si and 2 Ti; H to 1 Ti (×2); Si to 2 Si and 1 Ti"}, "after": {"eV_against_the_top_on_the_structures_mesh": -0.33, "parting_Si1–Si4_Å": 3.65, "bonded": "Si to 1 Si and 2 Ti; H to 1 Ti (×2); Si to 1 Si and 1 Ti"}}, "at_the_top": {"bonds_to_the_slab_Å": {"Si1–Si(s)": [2.58], "Si1–Ti(s)": [2.65, 2.7], "H2–Ti(s)": [1.89], "Si4–Si(s)": [2.53, 2.81], "Si4–Ti(s)": [2.83], "H7–Ti(s)": [1.9]}, "own_bonds_Å": {"Si1–H2": 1.63, "Si1–H3": 1.51, "Si1–Si4": 2.65, "Si4–H5": 1.51, "Si4–H6": 1.51, "Si4–H7": 1.62}, "bader_charge_e": -0.54, "bader_charges_e": {"Si1": 0.91, "H2": -0.61, "H3": -0.59, "Si4": 1.59, "H5": -0.61, "H6": -0.62, "H7": -0.61}, "work_function_eV": {"clean": 4.95, "with_it": 4.83}, "d_band_centre_of_the_bonded_atoms_when_clean_eV": 1.01, "largest_move_of_a_slab_atom_Å": 0.19, "wavenumbers_cm-1": "51i 132 150 159 217 239 359 423 473 527 584 611 658 897 1161 1269 1399 1448 2024 2053 2062", "structure_Å": "Si1 0.00 0.00 0.89; H2 1.46 -0.72 0.83; H3 0.13 0.35 2.35; Si4 -1.58 -2.07 1.41; H5 -2.42 -1.21 2.32; H6 -1.04 -3.15 2.31; H7 -2.81 -2.89 0.76; Ti(s) 1.69 -0.66 -1.04; Ti(s) -0.96 1.62 -1.05; Si(s) 1.51 1.92 0.06; Ti(s) -2.56 -2.82 -1.12; Si(s) 0.03 -2.67 -0.44; Si(s) -2.69 -0.20 -0.36"}}, "run_times": ["a search for a fragment's poses with the learned potential PET-MAD (97 atoms): 199 s on 16 vCPUs (AMD EPYC).", "a search for a step's saddles with the learned potential PET-MAD (97 atoms): 2,204 s on 16 vCPUs (Intel Xeon).", "rev-vdW-DF2 search for a saddle and its ends in our DFT code, with the learned potential PET-MAD choosing the steps, 2 runs (97 atoms): 371 to 504 s each on 16 vCPUs (AMD EPYC).", "rev-vdW-DF2 relaxation of a slab in our DFT code (90 atoms): 52 s on 16 vCPUs (Intel Xeon).", "rev-vdW-DF2 single point on a slab in our DFT code, with a search for lower electronic states, 3 runs (90 to 97 atoms): 31 to 937 s each on 16 vCPUs (AMD EPYC, Intel Xeon).", "r²SCAN+rVV10 single point on a slab in our DFT code, with a search for lower electronic states, 2 runs (90 to 97 atoms): 114 to 119 s each on 16 vCPUs (AMD EPYC).", "optB88-vdW single point on a slab in our DFT code, with a search for lower electronic states, 2 runs (90 to 97 atoms): 33 to 62 s each on 16 vCPUs (AMD EPYC).", "RPBE single point on a slab in our DFT code, with a search for lower electronic states, 2 runs (90 to 97 atoms): 44 to 60 s each on 16 vCPUs (AMD EPYC, Intel Xeon).", "searches for saddles and their ends with a learned potential, and not DFT (97 atoms): 24 s on one shared H100.", "rev-vdW-DF2 force constants of an adsorbate by finite differences in our DFT code, 2 runs (97 atoms): 209 to 312 s each on 16 vCPUs (AMD EPYC)."]}